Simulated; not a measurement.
{"formula": "CdBe2Se3", "space_group": "Fdd2", "property": "large polarons", "method": {"name": "r²SCAN, by Fröhlich's model and Feynman's solution of it, from the band masses, the Born charges and the vibrations at Γ", "program": "dft", "known_error": "In our tests on six simple semiconductors and halides, the electrons' coupling lay within 20% of the value that follows from measurements in five (listed by Devreese, arXiv:cond-mat/0004497) and was half of it in CuCl (whose measured phonon we took from memory), and holes, edges of d or f bands and compounds of Pb, Bi or Po weren't tested."}, "notes": ["Spin–orbit coupling is left out. Where an edge is made of the levels of Se, other than s levels, it can change that carrier's mass severalfold, and the other values change with the mass.", "Masses are in electron masses, at the polar phonons' energy from each band edge, and α is the Fröhlich coupling. The model leaves out short-range forces, which can trap a carrier whatever its α.", "The remaining notes are on the crystal's structure and ground state.", "The gap in r²SCAN is typically 20 to 30% too narrow, by our tests."], "structure": {"cell": {"a": 7.817, "b": 23.376, "c": 10.769}, "sites": [["Cd", "16b", 0.0056, 0.172, 0], ["Be", "8a", 0, 0, 0.0007], ["Be", "8a", 0, 0, 0.4989], ["Be", "16b", 0.0016, 0.1649, 0.4972], ["Se", "16b", 0.0033, 0.2635, 0.1389], ["Se", "16b", 0.0268, 0.4243, 0.6218], ["Se", "16b", 0.0283, 0.082, 0.6102]], "relaxed_in": "r²SCAN", "starting_structure": "a calculated one from the Alexandria database"}, "values": {"electron_frohlich_coupling": 0.517, "electron_polaron_binding_meV": 21, "electron_polaron_mass_m_e": 0.25, "hole_frohlich_coupling": 0.92, "hole_polaron_binding_meV": 37, "hole_polaron_mass_m_e": 0.8, "mean_longitudinal_polar_phonon_meV": 40}, "ground_state": {"method": "r²SCAN", "program": "dft", "energy_above_hull_meV_per_atom": 52, "magnetic_order": "none"}, "notes_on_the_results": {"notes": ["ε∞ is 5.96 and ε₀ is 8.98, and 1/ε∞ − 1/ε₀, as a mean over directions, is 0.0563. The longitudinal polar modes that screen most lie between 13 and 66 meV. One mean stands for them only roughly.", "Electrons, at Γ: the conductivity mass is 0.23, and α uses ⟨√m⟩² = 0.23. Summed over the polar modes, α is 0.52, and with a mean phonon of 40 meV the length √(ħ/2mω) is 20.5 Å. The polaron is bound by 21.0 meV, and its mass is 0.25.", "Holes, at Γ: the conductivity mass is 0.65, and α uses ⟨√m⟩² = 0.72. Summed over the polar modes, α is 0.92, and with a mean phonon of 40 meV the length √(ħ/2mω) is 11.5 Å. The polaron is bound by 37.5 meV, and its mass is 0.80. With the band's anisotropy, the coupling adds to the polaron's mass, to first order, as α = 1.18 would in a round band. By direction and band, the masses run from about 0.19 to 3.2 or more, so one mass stands for them only roughly.", "Each band within 0.12 eV of an edge is calculated out to 0.4 Å⁻¹ from it, and interpolated smoothly between the calculated directions. The conductivity mass is from the carriers' mean squared speed in those bands, by Boltzmann's weights. Their kT is set to two fifths of the phonons' energy, so that a parabolic band's current would be carried at that energy.", "For the coupling and the range of masses, a band is taken as a parabola in each direction, which understates α and the polaron's mass where it flattens further out. Where it doesn't reach the phonons' energy, the parabola is fitted where it comes nearest to that, and is rough. In the coupling, a split-off band counts by its Boltzmann factor at 300 K, or is left out if it's over 0.04 eV away and flat in some direction. A polaron's mass is the conductivity mass times the factor that Feynman's whole solution gives for the ellipsoid that best fits its band."]}, "run_times": {"this_property": ["r²SCAN DFPT Γ-point phonons, permittivity and Born charges with their ground state (24 atoms, 32 k-points, further k-points of its own for the field's response): 3.4 min on 16 vCPUs (AMD EPYC).", "r²SCAN single point with band energies (24 atoms, 25 k-points, bands at 56 k-points): 51 s on 16 vCPUs (Intel Xeon).", "Together these used 69 vCPU-minutes."]}}